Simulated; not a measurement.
{"formula": "Pt4Zn4Ga3", "space_group": "Immm", "property": "orbital make-up of the electronic states", "method": {"name": "r²SCAN, with Löwdin's projections of the states", "program": "our DFT code", "known_error": "In our tests on 61 crystals, our DFT code and VASP agreed within 0.05 eV on a centre and 1 point on a share nine times in ten, but another choice of orbitals often changes a share by 10 to 60% of itself, and typically moves a centre by 0.1 eV, or by 0.3 for an early metal's d and 0.7 for a metal's p."}, "notes": ["Our DFT code projects the states on free atoms' orbitals, made orthogonal by Löwdin's method, and our own script averages over energy, so counts and shares are approximate.", "A shell's centre is the mean energy of the middle 80% of its filled states, over all its element's atoms, and its marks are the means around their 10% and 90% points. Its count includes its share of the bonds, so a formally empty shell has one too.", "In our tests against measurement (in arXiv:1505.05245 and arXiv:2007.11150), r²SCAN put the d states of Zn and Cd 1.6 to 3.2 eV too high.", "Energies are from the Fermi level, and states are counted down to −12 eV, or −17 for Zn 3d, Ga 4s and Ga 4p. A shell may have gaps between its marks, so its centre is a mean and needn't be a level. Weight in a distant band can pull a mark far out, and the centre too.", "Densities of states are of both spins, and are converged to about 5%, except beside narrow peaks and in dips. Those at the Fermi level are averaged over about 0.1 eV, so beside a steep edge they take in its tail.", "The rest of the states lies in shells that aren't named, such as most elements' outer s, or in no orbital, as between the atoms. Most metals' empty p shells aren't projected on, so their neighbours' counts and shares take in part of that weight.", "These states are calculated without spin–orbit coupling, which would split Pt 5d."], "structure": {"cell": {"a": 2.798, "b": 7.948, "c": 15.376}, "sites": [["Pt", "4g", 0, 0.2321, 0], ["Pt", "4i", 0, 0, 0.2287], ["Zn", "8l", 0, 0.3142, 0.1659], ["Ga", "2c", 0.5, 0.5, 0], ["Ga", "4j", 0.5, 0, 0.0896]], "relaxed_in": "r²SCAN", "starting_structure": "a calculated one from the Alexandria database"}, "values": {"filled_shells": {"Pt 5d": {"electrons_per_atom": 9.1, "centre_eV": -4.14, "lower_mark_eV": -6.5, "upper_mark_eV": -2.3}, "Zn 3d": {"electrons_per_atom": 10.0, "centre_eV": -7.67, "lower_mark_eV": -8.1, "upper_mark_eV": -6.9}, "Ga 4s": {"electrons_per_atom": 1.1, "centre_eV": -7.71, "lower_mark_eV": -10.8, "upper_mark_eV": -2.6}, "Ga 4p": {"electrons_per_atom": 2.5, "centre_eV": -4.76, "lower_mark_eV": -9.0, "upper_mark_eV": -0.9}}, "states_at_the_fermi_level_per_eV_per_atom": 0.37, "mean_states_per_eV_per_atom_in_ranges_from_the_fermi_level": {"−1.5 to 0 eV": 0.26, "−0.3 to 0 eV": 0.28, "0 to 0.3 eV": 0.34, "0 to 1.5 eV": 0.32}, "shares_at_the_fermi_level_percent": {"Pt 5d": 31, "Ga 4p": 28, "Ga 4s": 4, "Zn 3d": 1, "the rest": 36}, "states_at_the_fermi_level_per_eV_per_atom_of_its_element": {"Pt 5d": 0.32, "Zn 3d": 0.008, "Ga 4s": 0.053, "Ga 4p": 0.39}}, "ground_state": {"method": "r²SCAN", "program": "our DFT code", "energy_above_hull_meV_per_atom": 116, "magnetic_order": "none"}, "notes_on_the_results": {"notes": ["Within 1.5 eV of the Fermi level the density of states, per eV and atom and averaged over about 0.1 eV, is highest (0.39) at +0.05 eV. Within 1.5 eV of the Fermi level it is lowest (0.23) at −0.30 eV."]}, "run_times": {"this_property": ["Our DFT code, r²SCAN single point with density of states (11 atoms, 13×13×13 k-mesh, 24×24×24 k-mesh for the density of states): 2.2 min on 16 vCPUs (AMD EPYC)."]}}